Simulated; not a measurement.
{"formula": "Fe2PtGa", "space_group": "P4/mmm", "property": "orbital make-up of the electronic states", "method": {"name": "r²SCAN, with Löwdin's projections of the states", "program": "our DFT code", "known_error": "In our tests on 61 crystals, our DFT code and VASP agreed within 0.05 eV on a centre and 1 point on a share nine times in ten, but another choice of orbitals often changes a share by 10 to 60% of itself, and typically moves a centre by 0.1 eV, or by 0.3 for an early metal's d and 0.7 for a metal's p."}, "notes": ["Our DFT code projects the states on free atoms' orbitals, made orthogonal by Löwdin's method, and our own script averages over energy, so counts and shares are approximate.", "A shell's centre is the mean energy of the middle 80% of its filled states, over all its element's atoms, and its marks are the means around their 10% and 90% points. Its count includes its share of the bonds, so a formally empty shell has one too.", "Energies are from the Fermi level, and states are counted down to −12 eV, or −17 for Ga 4s and Ga 4p. A shell may have gaps between its marks, so its centre is a mean and needn't be a level. Weight in a distant band can pull a mark far out, and the centre too.", "Densities of states are of both spins, and are converged to about 5%, except beside narrow peaks and in dips. Those at the Fermi level are averaged over about 0.1 eV, so beside a steep edge they take in its tail.", "The rest of the states lies in shells that aren't named, such as most elements' outer s, or in no orbital, as between the atoms. Most metals' empty p shells aren't projected on, so their neighbours' counts and shares take in part of that weight.", "These states are calculated without spin–orbit coupling, which would split Pt 5d.", "The remaining notes are on the crystal's structure and ground state.", "r²SCAN puts the magnetic metals Cr, Fe and Co too low in energy beside many of their compounds, so one that has been made can seem unstable, most of all where that element is among its competing phases.", "r²SCAN can give a metal moments that are too large, or that the real one lacks, and can choose the wrong order."], "structure": {"cell": {"a": 3.69, "c": 3.943}, "sites": [["Fe", "2e", 0, 0.5, 0.5], ["Pt", "1a", 0, 0, 0], ["Ga", "1c", 0.5, 0.5, 0]], "relaxed_in": "r²SCAN", "starting_structure": "a calculated one from the Alexandria database"}, "values": {"filled_shells": {"Fe 3d": {"electrons_per_atom": 6.7, "centre_eV": -3.06, "lower_mark_eV": -5.2, "upper_mark_eV": -1.0}, "Pt 5d": {"electrons_per_atom": 9.0, "centre_eV": -4.27, "lower_mark_eV": -6.1, "upper_mark_eV": -2.0}, "Ga 4s": {"electrons_per_atom": 1.3, "centre_eV": -7.62, "lower_mark_eV": -10.2, "upper_mark_eV": -1.7}, "Ga 4p": {"electrons_per_atom": 2.6, "centre_eV": -4.52, "lower_mark_eV": -7.7, "upper_mark_eV": -1.2}}, "states_at_the_fermi_level_per_eV_per_atom": 0.55, "mean_states_per_eV_per_atom_in_ranges_from_the_fermi_level": {"−1.5 to 0 eV": 0.62, "−0.3 to 0 eV": 0.48, "0 to 0.3 eV": 0.64, "0 to 1.5 eV": 0.83}, "shares_at_the_fermi_level_percent": {"Fe 3d": 62, "Pt 5d": 14, "Ga 4p": 13, "Ga 4s": 1, "the rest": 9}, "states_at_the_fermi_level_per_eV_per_atom_of_its_element": {"Fe 3d": 0.68, "Pt 5d": 0.31, "Ga 4s": 0.031, "Ga 4p": 0.29}}, "ground_state": {"method": "r²SCAN", "program": "our DFT code", "energy_above_hull_meV_per_atom": 42, "magnetic_order": "ferromagnetic"}, "notes_on_the_results": {"notes": ["Within 1.5 eV of the Fermi level the density of states, per eV and atom and averaged over about 0.1 eV, is highest (1.50) at +1.35 eV. Within 1.5 eV of the Fermi level it is lowest (0.41) at −0.40 eV."]}, "run_times": {"this_property": ["Our DFT code, r²SCAN single point with density of states (4 atoms, 900 k-points, 5,508-point k-mesh for the density of states, spin-polarised): 33 s on 4 vCPUs (AMD EPYC)."]}}